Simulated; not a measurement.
{"formula": "In5As3S3", "space_group": "Pmm2", "property": "Raman spectrum", "method": {"name": "harmonic modes at Γ, from force constants by displacements in r²SCAN+rVV10, and Born charges and Raman tensors by perturbation theory in r²SCAN, with Placzek's formula for a powder's areas at 532 nm and 300 K, off resonance", "program": "The DFT code, with our own scripts for the modes, their symmetries and their areas", "known_error": "In our tests on 40 insulators, half of 110 measured Raman lines were met within 1.4%, and nine in ten within 7%."}, "notes": ["Strongest means of largest area. Widths aren't calculated, and a narrow line may stand taller.", "Only a few kinds of bond are examined in naming a mode's motion, so it may also stretch others.", "Stability away from Γ wasn't calculated."], "caution": "Some of these results are doubtful; see the notes after them.", "structure": {"cell": {"a": 4.167, "b": 12.451, "c": 5.933}, "sites": [["In", "1a", 0, 0, 0], ["In", "2g", 0, 0.3485, 0.0274], ["In", "2h", 0.5, 0.1768, 0.5052], ["As", "1c", 0.5, 0, 0.2634], ["As", "2g", 0, 0.1779, 0.7669], ["S", "1b", 0, 0.5, 0.7775], ["S", "2h", 0.5, 0.3461, 0.2776]], "relaxed_in": "r²SCAN+rVV10", "starting_structure": "a calculated one, made by putting other elements into a structure from the Materials Project or the Crystallography Open Database and relaxing it with the learned potential PET-OMat"}, "values": {"lines_allowed_by_symmetry": 30, "strongest_line_cm-1": null, "strongest_line_percent_of_area": null, "strongest_line_efficiency_1e-9_per_cm_per_sr": null, "total_efficiency_1e-9_per_cm_per_sr": null, "lines": [{"frequency_cm-1": 32, "symmetry": "A2", "area_percent_of_strongest": null, "kinetic_energy_and_motion": "In 73%, As 17%"}, {"frequency_cm-1": 45, "symmetry": "B2", "area_percent_of_strongest": null, "kinetic_energy_and_motion": "In 71%, As 16%"}, {"frequency_cm-1": 45, "symmetry": "B1", "area_percent_of_strongest": null, "kinetic_energy_and_motion": "S 47%, In 37%, As 16%"}, {"frequency_cm-1": 50, "symmetry": "B1", "area_percent_of_strongest": null, "kinetic_energy_and_motion": "S 53%, In 38%"}, {"frequency_cm-1": 52, "symmetry": "B1", "area_percent_of_strongest": null, "kinetic_energy_and_motion": "In 76%, As 20%"}, {"frequency_cm-1": 56, "symmetry": "A2", "area_percent_of_strongest": null, "kinetic_energy_and_motion": "In 77%, As 18%"}, {"frequency_cm-1": 57, "symmetry": "B2", "area_percent_of_strongest": null, "kinetic_energy_and_motion": "In 75%, As 20%"}, {"frequency_cm-1": 64, "symmetry": "A1", "area_percent_of_strongest": null, "kinetic_energy_and_motion": "In 74%, As 16%"}, {"frequency_cm-1": 89, "symmetry": "B2", "area_percent_of_strongest": null, "kinetic_energy_and_motion": "In 74%"}, {"frequency_cm-1": 90, "symmetry": "A1", "area_percent_of_strongest": null, "kinetic_energy_and_motion": "In 65%, S 21%"}, {"frequency_cm-1": 104, "symmetry": "A1", "area_percent_of_strongest": null, "kinetic_energy_and_motion": "In 74%, S 19%"}, {"frequency_cm-1": 125, "symmetry": "B2", "area_percent_of_strongest": null, "kinetic_energy_and_motion": "In 70%, S 20%"}, {"frequency_cm-1": 160, "symmetry": "A1", "area_percent_of_strongest": null, "kinetic_energy_and_motion": "In 85%"}, {"frequency_cm-1": 190, "symmetry": "A1", "area_percent_of_strongest": null, "kinetic_energy_and_motion": "As 58%, S 28%"}, {"frequency_cm-1": 202, "symmetry": "B2", "area_percent_of_strongest": null, "kinetic_energy_and_motion": "S 53%, In 37%"}, {"frequency_cm-1": 209, "symmetry": "B2", "area_percent_of_strongest": null, "kinetic_energy_and_motion": "As 77%, In 17%"}, {"frequency_cm-1": 216, "symmetry": "A1", "area_percent_of_strongest": null, "kinetic_energy_and_motion": "As 50%, S 30%, In 20%"}, {"frequency_cm-1": 219, "symmetry": "A1", "area_percent_of_strongest": null, "kinetic_energy_and_motion": "As 67%, In 32%"}, {"frequency_cm-1": 221, "symmetry": "B1", "area_percent_of_strongest": null, "kinetic_energy_and_motion": "As 64%, In 36%"}, {"frequency_cm-1": 225, "symmetry": "A2", "area_percent_of_strongest": null, "kinetic_energy_and_motion": "As 62%, In 36%"}, {"frequency_cm-1": 226, "symmetry": "B1", "area_percent_of_strongest": null, "kinetic_energy_and_motion": "As 62%, In 35%"}, {"frequency_cm-1": 229, "symmetry": "B2", "area_percent_of_strongest": null, "kinetic_energy_and_motion": "As 57%, In 38%"}, {"frequency_cm-1": 233, "symmetry": "B2", "area_percent_of_strongest": null, "kinetic_energy_and_motion": "As 70%, In 28%"}, {"frequency_cm-1": 237, "symmetry": "A1", "area_percent_of_strongest": null, "kinetic_energy_and_motion": "As 58%, In 32%"}, {"frequency_cm-1": 246, "symmetry": "A2", "area_percent_of_strongest": null, "kinetic_energy_and_motion": "S 82%; stretches In–S"}, {"frequency_cm-1": 247, "symmetry": "B1", "area_percent_of_strongest": null, "kinetic_energy_and_motion": "S 82%; stretches In–S"}, {"frequency_cm-1": 296, "symmetry": "B2", "area_percent_of_strongest": null, "kinetic_energy_and_motion": "S 86%; stretches In–S"}, {"frequency_cm-1": 310, "symmetry": "A1", "area_percent_of_strongest": null, "kinetic_energy_and_motion": "S 82%, In 18%; stretches In–S"}, {"frequency_cm-1": 320, "symmetry": "A1", "area_percent_of_strongest": null, "kinetic_energy_and_motion": "S 78%, In 21%; stretches In–S"}, {"frequency_cm-1": 361, "symmetry": "B2", "area_percent_of_strongest": null, "kinetic_energy_and_motion": "S 83%, In 16%; stretches In–S"}], "optical_modes_by_where_symmetry_allows_them": {"Raman": "4A2", "Raman and infrared": "10A1 + 6B1 + 10B2"}, "mean_electronic_permittivity": 8.14}, "ground_state": {"method": "r²SCAN+rVV10", "program": "dft", "energy_above_hull_meV_per_atom": 55, "magnetic_order": "none"}, "notes_on_the_results": {"notes": ["In r²SCAN+rVV10 the least direct gap is only 0.64 eV, under our limit of 0.7 eV, below which a response of third order depends strongly on the gap, and may not be converged. So the lines' areas are unsettled, and nothing that rests on them counts as a value.", "Its lines under 50 cm⁻¹ aren't counted among the strongest, in the shares or in the efficiencies. They lie close to the laser's own line, and their areas go nearly as the inverse square of an unsure frequency. As calculated, and in percent of the strongest line above 50 cm⁻¹, those areas are under 1 at 32, 4 at 45, 2 at 45 and 5 at 50 cm⁻¹.", "By the unsettled areas, the line of largest area above 50 cm⁻¹, at 90 cm⁻¹ and of symmetry A1, has an efficiency of 6539 × 10⁻⁹ per cm and steradian, and 47% of the area of all the transverse lines above 50 cm⁻¹. Together, they have 13805 × 10⁻⁹ per cm and steradian.", "In the vibration at 90 cm⁻¹, with the largest move of an atom taken as 0.1 Å, the first-order changes of length include +0.01 to +0.04 Å for In–As (2.60 to 2.63 Å long, and changing most at 2.63).", "For the three strongest lines above 50 cm⁻¹ by the unsettled areas, the sites with at least 15% of the kinetic energy are: In2 (32%), In3 (27%) and S2 (18%) in the A1 line at 90 cm⁻¹; As2 (47%) and In2 (18%) in the A1 line at 237 cm⁻¹; S1 (71%) and In2 (20%) in the A1 line at 320 cm⁻¹. An element's sites are numbered in the structure's order.", "With a least direct gap of only 0.64 eV in r²SCAN+rVV10, the Raman strengths are rough, and in our test a gap of 1.2 eV gave ZnO the wrong strongest line. They grow fast as a gap narrows, so any error in the gap shows in them, and a laser of 2.33 eV that is near the real gap, or above it, gives other strengths, by resonance.", "Polar modes are given at their transverse frequencies, with only the Raman area that is scattered within about 15 cm⁻¹ of those. Their longitudinal and oblique waves scatter at other frequencies, up to 378 cm⁻¹, and are left out of the lines, the total and the shares.", "The remaining notes are on the crystal's structure and ground state.", "At its size, the gap in r²SCAN+rVV10 is typically 20 to 40% too narrow, by our tests, and can be under half the real one."]}, "run_times": {"this_property": ["r²SCAN+rVV10 finite-difference Γ-point phonons with their ground state (11 atoms, 150 k-points): 3.5 min on 16 vCPUs (AMD EPYC).", "r²SCAN DFPT permittivity and Born charges with their ground state (11 atoms, 150 k-points, further k-points of its own for the field's response): 65 s on 16 vCPUs (AMD EPYC).", "r²SCAN DFPT Raman tensors and χ⁽²⁾ with their ground state (11 atoms, 48 k-points, 364-point k-mesh for the density and further k-points of its own for the field's response): 10 min on 16 vCPUs (AMD EPYC).", "Together these used 4.0 vCPU-hours."]}}